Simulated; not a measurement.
{"formula": "RbIBr4", "space_group": "C2/c", "property": "spin–orbit splittings at the band edges", "method": {"name": "r²SCAN with spin–orbit coupling", "program": "dft", "known_error": "In our tests on 11 semiconductors with no atom heavier than tellurium, r²SCAN's split-off energies were typically 5% under the measured ones (in Carrier and Wei, arXiv:cond-mat/0403409), while its gaps are usually too narrow, and its spin splittings have had only one test against measurement (Sakano et al., arXiv:1205.3005)."}, "notes": ["The bands, and so the gap, were made self-consistent with spin–orbit coupling, with no atom moved.", "The crystal has an inversion, which with time reversal keeps every level twofold, so no band's spins are split.", "Coordinates of k are in the reciprocal axes of the conventional cell.", "The remaining notes are on the crystal's structure and ground state.", "The gap of a halide in r²SCAN+rVV10 is typically 25 to 35% too narrow, by our tests."], "values": {"r²SCAN_gap_without_the_coupling_eV": 2.14, "r²SCAN_gap_with_the_coupling_eV": 2.04, "valence_top_at": "near k = (0.54, 0.42, 0.21)", "conduction_bottom_at": "near k = (0.33, 0.28, 0.08)", "valence_spin_splitting_meV": 0, "valence_spin_splitting_coefficient_α_eV_Å": 0, "conduction_spin_splitting_meV": 0, "conduction_spin_splitting_coefficient_α_eV_Å": 0}, "structure": {"cell": {"a": 12.978, "b": 5.97, "c": 11.077, "beta": 97.97}, "sites": [["Rb", "4e", 0, 0.2483, 0.25], ["I", "4c", 0.25, 0.25, 0], ["Br", "8f", 0.0448, 0.2458, 0.9217], ["Br", "8f", 0.2276, 0.0943, 0.6529]], "relaxed_in": "r²SCAN+rVV10", "starting_structure": "a calculated one from the Alexandria database"}, "ground_state": {"method": "r²SCAN+rVV10", "program": "dft", "energy_above_hull_meV_per_atom": 0, "magnetic_order": "none"}, "notes_on_the_results": {"notes": ["Without the coupling, neither edge is a threefold level that lies clear of the other bands, so no split-off energy is given."]}, "run_times": {"this_property": ["r²SCAN single point, 2 runs (12 atoms): 9 s (24 k-points) and 19 s (98 k-points) on 4 vCPUs (Intel Xeon).", "r²SCAN single point with band energies (12 atoms, 24 k-points, bands at 66 k-points): 13 s on 16 vCPUs (Intel Xeon).", "r²SCAN single point with band energies (12 atoms, 24 k-points, bands at 16 k-points): 13 s on 4 vCPUs (Intel Xeon).", "r²SCAN+SOC single point with band energies (12 atoms, 24 k-points, with a search for the band edges over many further k-points): 10 s on 16 vCPUs (AMD EPYC).", "Together these used 8.9 vCPU-minutes."]}}